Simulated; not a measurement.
{"material": "amorphous SiO₂/largely crystalline HfO₂ with an oxide layer of 50% Be and 50% Cs", "family": "dipole layers between amorphous silica and largely crystalline hafnia", "design": {"dopant": "Cs", "codopant": "Be", "share": 50}, "added_cations_1e14_per_cm2": {"Be": 3.63, "Cs": 3.63}, "method": "Learned potentials made this structure. NEP89 quenched the two films, and PET-MAD relaxed them, and then, with every mass set to 25 u, melted the middle of the stack at 5000 K, held it at 3200 K for 4.5 ps, cooled it to 1400 K in 9 ps and then to 100 K, and relaxed it. r²SCAN at 500 eV (PAW, Γ point, dipole correction) then relaxed it for up to 12 steps, towards 0.12 eV/Å. Atoms tagged 0 stayed where the potentials put them, and those tagged 2 moved as one body. The undoped stacks' and crystalline oxides' values were calculated beforehand in the DFT code, with the same PAW files. A threshold shift is the vacuum step of a blank, which is the same stack with a layer of HfO₂, less this stack's.", "check_against_measurements": "This method missed its check: for six elements, differences between mean shifts were 0.32 V off, where 0.25 was allowed and predicting no change gives 0.44. That supports a large change's direction, and not its size. The other quantities are unchecked. No measured shift was compared for Be. No measured shift was compared for Cs.", "limits": "There is no silicon channel, gate metal or fixed charge, and the layer was put at the interface by hand. The potentials have no explicit long-range electrostatics. PET-MAD's energies favour large dipoles more than r²SCAN's do, so it probably exaggerates differences between layers. The slab's free faces can set its gap. The melt's height is fixed by an assumed volume for each oxide, which the added thickness mostly repeats.", "note": "This is one small glass. Its step scatters from glass to glass by 0.6 to 1.2 V, depending on the layer, so only the mean of many is a prediction. A state's shares are as the DFT code divides it among the atoms, and another division would give other shares.", "zero_of_the_shifts": "The blank only adds HfO₂ to HfO₂, which should shift nothing, yet its vacuum step lies 0.26 ± 0.05 V from that of the stack with no layer, for an unknown cause. So the zero of these shifts is unsure by about that much, and those from the blank were mostly more negative than the measured ones.", "threshold_shift_of_all_cells_V": {"mean": -1.373, "standard_error": 0.101, "cells": 124, "mean_from_the_stack_with_no_layer": -1.105}, "r2SCAN": {"vacuum_step_hafnia_less_silica_eV": 0.396, "slab_gap_eV": 3.482, "highest_filled_state_shares": {"Si": 0.0, "O": 0.94, "Hf": 0.06, "Cs": 0.0, "Be": 0.0}, "lowest_empty_state_shares": {"Si": 0.24, "O": 0.7, "Hf": 0.01, "Cs": 0.05, "Be": 0.01}, "threshold_shift_V": -1.557, "largest_force_left_eV_per_angstrom": 0.155, "dopants": {"Be": {"effective_coordination_number": 3.42, "oxygen_bond_angstrom": 1.596, "share_of_its_oxygens_on_Si": 0.29, "share_of_its_oxygens_on_Hf": 0.79}, "Cs": {"effective_coordination_number": 5.49, "oxygen_bond_angstrom": 3.053, "share_of_its_oxygens_on_Si": 0.45, "share_of_its_oxygens_on_Hf": 0.6}}, "Si_O_Si_bridges": 45, "oxygens_on_one_Si": 6, "O_O_bonds": 0}, "structure_from_the_learned_potentials": {"cell_angstrom": [10.5, 10.5, 29.0], "elements": "Si Si O O Si O Si O Si Si O O O O O O Si O O Si O O Si O O O O O Si O O O O Si O O Si Si O O Si O Si Si O O Si Si O O O O O O Si O O O O O O O Si O O Si O Si Si O O Si O O O O O O Hf O Hf O O O Hf O O O O O O O Hf O O Hf O O O Hf O Hf Hf Hf Hf O Hf O Hf Hf O Hf O O O O O Hf O O Hf Hf O O Hf Hf O O O O O O O O O Hf Hf O O O Hf O Hf Hf Cs O Be O Cs O O O O Cs Cs Be Be Be", "tags": "01010000111000011101111001001111111001100001110001010110001110011110111022211112211121111122122211112122122121122121211221212111121112221121111211111111111111", "positions_angstrom": [[4.026, 0.804, 5.998], [8.065, 4.844, 11.015], [7.85, 9.579, 5.152], [5.545, 5.161, 9.602], [6.425, 9.243, 5.909], [7.815, 1.216, 8.366], [9.622, 6.257, 5.827], [5.628, 2.714, 8.645], [4.858, 7.964, 10.702], [2.643, 2.525, 10.555], [1.464, 5.514, 11.472], [0.784, 2.546, 5.307], [5.471, 4.987, 5.358], [0.204, 5.222, 5.126], [9.85, 6.064, 7.446], [4.326, 9.5, 10.709], [6.908, 2.112, 9.517], [1.697, 9.945, 9.377], [6.724, 6.075, 7.419], [6.564, 6.272, 9.004], [10.437, 4.366, 9.547], [3.556, 3.784, 10.112], [0.431, 4.324, 11.082], [9.876, 7.841, 5.48], [8.093, 5.905, 5.317], [5.928, 10.1, 15.162], [2.8, 4.302, 5.246], [1.184, 4.244, 7.32], [7.193, 7.282, 12.649], [6.357, 1.284, 10.743], [1.598, 6.274, 8.95], [2.146, 1.952, 9.155], [7.324, 5.625, 12.29], [4.682, 3.986, 8.931], [5.811, 7.654, 9.427], [3.598, 0.368, 7.531], [8.024, 10.09, 8.275], [1.95, 6.709, 10.466], [8.412, 7.99, 11.815], [4.524, 2.376, 5.842], [1.084, 0.961, 5.61], [5.212, 10.276, 5.525], [9.383, 9.387, 5.722], [8.535, 9.536, 11.313], [9.501, 4.485, 11.824], [3.527, 1.502, 11.422], [1.238, 4.073, 5.708], [2.177, 0.593, 8.32], [4.113, 4.438, 7.499], [3.564, 8.751, 15.322], [6.049, 7.687, 5.511], [3.51, 7.021, 10.697], [2.629, 0.649, 5.129], [8.103, 9.485, 9.753], [3.59, 10.425, 11.826], [6.734, 9.429, 7.512], [9.28, 9.691, 7.327], [1.032, 0.646, 7.198], [7.671, 3.421, 10.291], [1.312, 2.989, 11.413], [0.98, 7.923, 10.856], [10.432, 10.447, 5.028], [4.257, 4.004, 5.941], [9.821, 9.631, 18.524], [7.96, 5.963, 9.807], [1.04, 9.522, 10.798], [10.096, 10.067, 11.244], [0.467, 5.274, 8.34], [4.331, 10.057, 14.847], [7.263, 7.806, 14.151], [2.023, 10.014, 11.986], [6.55, 6.152, 5.824], [5.583, 9.705, 23.16], [8.049, 8.286, 21.817], [3.033, 9.828, 23.273], [3.407, 5.735, 15.383], [1.327, 2.675, 19.588], [0.233, 0.953, 21.196], [3.01, 2.279, 17.169], [0.056, 9.856, 23.316], [9.884, 1.282, 22.963], [7.121, 8.237, 17.716], [0.336, 8.176, 21.261], [4.344, 5.662, 17.727], [9.652, 4.619, 22.83], [8.35, 9.928, 15.72], [4.55, 9.962, 19.999], [1.546, 6.299, 19.477], [3.848, 1.006, 15.437], [0.359, 4.607, 21.158], [3.144, 6.486, 23.2], [8.073, 4.434, 21.646], [8.058, 10.135, 17.64], [0.648, 2.945, 23.109], [8.517, 6.311, 23.291], [6.804, 9.89, 21.59], [3.682, 0.666, 18.138], [6.96, 10.064, 19.54], [5.444, 4.871, 21.15], [3.356, 7.27, 16.673], [5.612, 1.229, 21.354], [5.463, 4.618, 19.09], [4.288, 8.168, 22.711], [1.978, 2.941, 21.584], [0.313, 7.85, 18.741], [2.8, 8.195, 21.297], [1.689, 9.891, 21.666], [4.569, 3.323, 16.087], [4.34, 0.982, 22.964], [0.472, 0.865, 18.875], [1.925, 4.038, 17.371], [9.71, 7.961, 22.868], [0.457, 6.371, 23.172], [1.748, 9.792, 19.462], [2.878, 4.733, 21.356], [7.632, 2.825, 15.815], [5.865, 1.672, 23.972], [5.932, 1.846, 15.415], [9.103, 1.47, 18.258], [8.735, 2.891, 23.672], [7.014, 6.26, 21.773], [7.929, 3.039, 17.757], [8.123, 0.801, 22.242], [6.691, 2.936, 19.386], [4.407, 4.869, 22.865], [5.683, 8.359, 19.174], [6.484, 1.141, 17.461], [1.551, 7.634, 17.122], [5.654, 8.057, 21.169], [3.564, 2.946, 23.034], [9.628, 7.248, 17.144], [9.468, 4.417, 18.041], [4.18, 2.997, 18.859], [5.636, 6.698, 23.147], [2.818, 1.077, 21.442], [1.771, 6.395, 21.602], [8.171, 6.399, 18.125], [9.334, 6.721, 19.642], [6.096, 4.224, 23.651], [3.993, 8.451, 18.191], [5.31, 1.263, 19.244], [6.909, 4.833, 17.631], [0.766, 4.511, 18.93], [6.925, 2.739, 22.732], [0.581, 9.358, 14.988], [7.786, 10.468, 12.366], [6.683, 1.071, 12.236], [1.257, 1.258, 17.129], [9.412, 1.951, 13.793], [5.7, 7.624, 12.036], [6.584, 6.457, 19.593], [4.282, 10.163, 13.215], [6.283, 1.903, 13.486], [0.316, 5.442, 15.206], [4.521, 4.59, 12.998], [4.082, 4.805, 16.388], [3.332, 9.814, 18.945], [7.237, 9.196, 14.914]]}, "structure_after_r2SCAN": {"cell_angstrom": [10.5, 10.5, 29.0], "elements": "Si Si O O Si O Si O Si Si O O O O O O Si O O Si O O Si O O O O O Si O O O O Si O O Si Si O O Si O Si Si O O Si Si O O O O O O Si O O O O O O O Si O O Si O Si Si O O Si O O O O O O Hf O Hf O O O Hf O O O O O O O Hf O O Hf O O O Hf O Hf Hf Hf Hf O Hf O Hf Hf O Hf O O O O O Hf O O Hf Hf O O Hf Hf O O O O O O O O O Hf Hf O O O Hf O Hf Hf Cs O Be O Cs O O O O Cs Cs Be Be Be", "tags": "01010000111000011101111001001111111001100001110001010110001110011110111022211112211121111122122211112122122121122121211221212111121112221121111211111111111111", "positions_angstrom": [[4.026, 0.804, 5.998], [8.136, 4.74, 10.959], [7.85, 9.579, 5.152], [5.592, 5.139, 9.6], [6.425, 9.243, 5.909], [7.815, 1.216, 8.366], [9.622, 6.257, 5.827], [5.628, 2.714, 8.645], [4.935, 7.9, 10.692], [2.703, 2.49, 10.549], [1.524, 5.457, 11.439], [0.784, 2.546, 5.307], [5.471, 4.987, 5.358], [0.204, 5.222, 5.126], [9.85, 6.064, 7.446], [4.371, 9.425, 10.659], [6.901, 2.074, 9.512], [1.745, 9.921, 9.359], [6.724, 6.075, 7.419], [6.634, 6.229, 9.01], [10.485, 4.33, 9.538], [3.581, 3.772, 10.107], [0.486, 4.268, 11.072], [9.876, 7.841, 5.48], [8.093, 5.905, 5.317], [6.346, 9.806, 14.912], [2.8, 4.302, 5.246], [1.184, 4.244, 7.32], [7.27, 7.113, 12.579], [6.386, 1.219, 10.734], [1.609, 6.268, 8.932], [2.165, 1.95, 9.148], [7.336, 5.486, 12.182], [4.701, 3.992, 8.932], [5.919, 7.622, 9.433], [3.598, 0.368, 7.531], [8.024, 10.09, 8.275], [2.038, 6.649, 10.448], [8.47, 7.835, 11.715], [4.524, 2.376, 5.842], [1.084, 0.961, 5.61], [5.212, 10.276, 5.525], [9.383, 9.387, 5.722], [8.606, 9.388, 11.254], [9.553, 4.391, 11.798], [3.611, 1.454, 11.378], [1.238, 4.073, 5.708], [2.177, 0.593, 8.32], [4.113, 4.438, 7.499], [4.142, 8.253, 15.076], [6.049, 7.687, 5.511], [3.605, 6.936, 10.626], [2.629, 0.649, 5.129], [8.149, 9.42, 9.708], [3.694, 10.372, 11.797], [6.734, 9.429, 7.512], [9.28, 9.691, 7.327], [1.032, 0.646, 7.198], [7.718, 3.34, 10.245], [1.37, 2.934, 11.411], [1.125, 7.884, 10.888], [10.432, 10.447, 5.028], [4.257, 4.004, 5.941], [10.473, 8.983, 18.308], [8.049, 5.857, 9.742], [1.132, 9.477, 10.794], [10.157, 9.949, 11.196], [0.467, 5.274, 8.34], [4.734, 9.686, 14.721], [7.434, 7.473, 14.103], [2.106, 10.02, 11.968], [6.55, 6.152, 5.824], [6.296, 9.041, 23.021], [8.762, 7.622, 21.678], [3.746, 9.165, 23.134], [3.76, 5.156, 15.391], [2.052, 2.038, 19.384], [0.939, 0.328, 21.043], [3.55, 1.657, 17.222], [0.769, 9.192, 23.177], [10.598, 0.618, 22.824], [7.799, 7.592, 17.596], [1.033, 7.508, 21.111], [4.894, 5.166, 17.709], [10.365, 3.955, 22.691], [8.793, 9.408, 15.601], [5.222, 9.289, 19.912], [2.214, 5.665, 19.342], [4.249, 0.523, 15.496], [1.072, 3.924, 21.001], [3.857, 5.822, 23.062], [8.786, 3.77, 21.507], [8.653, 9.527, 17.552], [1.361, 2.281, 22.971], [9.231, 5.648, 23.152], [7.517, 9.226, 21.451], [4.26, 0.06, 18.136], [7.618, 9.394, 19.407], [6.154, 4.225, 21.013], [4.006, 6.785, 16.5], [6.326, 0.566, 21.215], [6.08, 4.028, 18.938], [5.001, 7.504, 22.572], [2.691, 2.277, 21.445], [0.989, 7.227, 18.643], [3.514, 7.531, 21.158], [2.402, 9.228, 21.528], [5.039, 2.819, 16.166], [5.053, 0.318, 22.825], [1.061, 0.207, 18.802], [2.678, 3.569, 17.266], [10.423, 7.297, 22.729], [1.171, 5.708, 23.033], [2.383, 9.124, 19.344], [3.591, 4.069, 21.217], [8.193, 2.208, 15.735], [6.578, 1.008, 23.833], [6.377, 1.46, 15.404], [9.688, 0.816, 18.236], [9.448, 2.228, 23.533], [7.727, 5.596, 21.634], [8.553, 2.402, 17.68], [8.836, 0.138, 22.103], [7.323, 2.323, 19.275], [5.12, 4.205, 22.726], [6.338, 7.698, 19.043], [7.056, 0.528, 17.372], [2.24, 7.183, 17.029], [6.359, 7.393, 21.036], [4.277, 2.282, 22.896], [10.338, 6.55, 17.026], [10.134, 3.729, 17.916], [4.805, 2.386, 18.87], [6.349, 6.034, 23.009], [3.531, 0.413, 21.304], [2.484, 5.732, 21.464], [8.843, 5.748, 18.0], [10.019, 6.039, 19.52], [6.809, 3.561, 23.513], [4.704, 7.935, 17.994], [5.935, 0.647, 19.162], [7.551, 4.207, 17.497], [1.401, 3.897, 18.845], [7.638, 2.075, 22.593], [1.102, 8.884, 15.051], [7.856, 10.31, 12.298], [6.815, 0.954, 12.204], [1.783, 0.686, 17.048], [9.863, 1.458, 13.66], [5.78, 7.562, 12.024], [7.274, 5.807, 19.458], [4.427, 10.054, 13.149], [6.497, 1.755, 13.467], [0.918, 4.848, 15.084], [4.821, 4.162, 13.049], [4.169, 4.194, 16.565], [4.002, 9.171, 18.856], [7.592, 8.838, 14.831]]}, "run_times": ["melt and quench of 2 cells with the learned potential PET-MAD, 64 runs (158 atoms): 2,095 to 4,221 s each on 4 vCPUs (AMD EPYC, Intel Xeon).", "r²SCAN relaxation, 125 runs (158 atoms): 93 to 1,151 s each on 16 vCPUs (AMD EPYC, Intel Xeon).", "HSE06 single point, 4 runs (158 atoms): 336 to 896 s each on 16 vCPUs (AMD EPYC, Intel Xeon)."]}